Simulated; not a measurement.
{"formula": "Li2SrSiS4", "space_group": "I-42m", "property": "effective masses", "method": {"name": "r²SCAN without spin–orbit coupling or phonons, as the bare bands' conductivity masses, averaged over each edge's carriers at 300 K", "program": "The DFT code and BoltzTraP2 26.3.1", "known_error": "In our tests against HSE06 with spin–orbit coupling, r²SCAN's mean masses were 8% off for the electrons of 12 semiconductors and 13% off for the holes of nine, which were mostly too light."}, "notes": ["A carrier's mass is the harmonic mean over directions.", "The distance to the next band is the least at one k-point, among the states within 0.1 eV of the edge.", "Coordinates of k are in the reciprocal axes of the conventional cell.", "The remaining notes are on the crystal's structure and ground state.", "The gap in r²SCAN is typically 20 to 30% too narrow, by our tests."], "structure": {"cell": {"a": 6.495, "c": 7.767}, "sites": [["Li", "4d", 0, 0.5, 0.25], ["Sr", "2a", 0, 0, 0], ["Si", "2b", 0, 0, 0.5], ["S", "8i", 0.1903, 0.1903, 0.3434]], "relaxed_in": "r²SCAN", "starting_structure": "a calculated one, made by putting other elements into a structure from the Materials Project or the Crystallography Open Database and relaxing it with the learned potential PET-OMat"}, "values": {"electron_mass_mₑ": 0.46, "electron_masses_by_direction_mₑ": {"in the ab plane": 0.49, "along c": 0.42}, "electron_density_of_states_mass_mₑ": 0.45, "effective_density_of_conduction_states_at_300_K_per_cm3": 7.7e+18, "conduction_bottom_at": "zone-boundary point k = (0, 0, 1)", "distance_to_the_next_conduction_band_eV": 1.41, "hole_mass_mₑ": 0.9, "hole_masses_by_direction_mₑ": {"in the ab plane": 0.8, "along c": 1.2}, "hole_density_of_states_mass_mₑ": 0.87, "effective_density_of_valence_states_at_300_K_per_cm3": 2e+19, "valence_top_at": "zone-boundary point k = (0, 0, 1)", "distance_to_the_next_valence_band_eV": 0.35}, "ground_state": {"method": "r²SCAN", "program": "dft", "energy_above_hull_meV_per_atom": 0, "magnetic_order": "none"}, "run_times": {"this_property": ["r²SCAN single point with band energies, 4 runs (8 atoms, 75 k-points): from 6 s (bands at 16 k-points) to 11 s (bands at 61 k-points) on 4 vCPUs (AMD EPYC), summing to 34 s.", "r²SCAN single point with band energies, 2 runs (8 atoms, 75 k-points, bands at 320 k-points): 8 to 10 s each on 16 vCPUs (AMD EPYC).", "BoltzTraP2, band interpolation and Boltzmann transport (8 atoms, 4 bands, 191 irreducible k-points): 13 s on 4 vCPUs (AMD EPYC).", "Together these used 7.9 vCPU-minutes."]}}